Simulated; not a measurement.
{"formula": "Mn3RhP2", "space_group": "Pmc2_1", "property": "relaxed structure and formation energy", "method": {"name": "r²SCAN", "program": "dft", "known_error": "On magnetic metals in our tests, it missed measured formation enthalpies by 0.08 eV per atom and volumes by 2% on average. Its competing phases and elements may have used any of our builds. Put on one zero, their energies agreed within 0.13 meV per atom in nine of ten, but about one magnetic run in fifty ended in another state."}, "notes": ["A learned potential took the relaxation's first steps, and DFT finished it. No distortion of lower symmetry was looked for, except any that an order of spins or orbitals brings, so the crystal may be unstable against one.", "The hull is built from a list of measured and predicted phases of these elements, in the same method. Most of those were relaxed by a learned potential and then loosely by DFT, which in a few left the potential's cell as it was.", "In our tests the cohesive energies of 22 transition metals missed by 0.4 eV per atom on average, and a compound carries its elements' errors in proportion.", "The states at the Fermi level are averaged over about 0.1 eV.", "A label such as Mn1 counts that element's sites, in the structure's order.", "Our list of phases has no other structure of this formula, so none was compared.", "r²SCAN can give a metal moments that are too large, or that the real one lacks, and can choose the wrong order.", "r²SCAN's large moments on Mn made several metals' volumes over 5% too large in our tests."], "values": {"formation_energy_eV_per_atom": -0.646, "energy_above_hull_meV_per_atom": 7, "cohesive_energy_eV_per_atom": 4.3, "band_gap_eV": 0.0, "states_at_fermi_level_per_eV_per_atom": 0.47, "unenhanced_sommerfeld_coefficient_mJ_per_K2_per_mol_of_atoms": 1.1, "density_g_per_cm3": 6.81, "volume_Å3_per_atom": 13.4, "magnetic_order": "ferrimagnetic", "kind_of_order_is_decided_in_this_method": true, "net_moment_μB_per_formula_unit": 4.35, "dimensions_of_bonding": 3, "is_polar": true, "nearest_neighbours_Å": {"Mn–P": 2.28, "Rh–P": 2.31}, "neighbours": {"Mn1": "5 P (1 at 2.52, 2 at 2.58 and 2 at 2.72 Å), 4 Rh (2 at 2.80 and 2 at 2.83 Å) and 4 Mn (1 at 2.92, 1 at 2.93 and 2 at 3.05 Å)", "Mn2": "4 P (1 at 2.28, 2 at 2.34 and 1 at 2.42 Å), 2 Rh at 2.73 Å and 6 Mn at 2.81 to 2.93 Å [MnP₄ tetrahedron, angles 98 to 117°]", "Mn3": "5 P (1 at 2.50, 2 at 2.57 and 2 at 2.66 Å), 6 Mn (2 at 2.81, 2 at 2.83 and 2 at 3.05 Å) and 2 Rh at 2.91 and 2.94 Å", "Rh": "4 P (1 at 2.31, 2 at 2.38 and 1 at 2.42 Å) and 8 Mn at 2.73 to 2.94 Å [RhP₄ tetrahedron, angles 99 to 119°]", "P1": "7 Mn at 2.28 to 2.66 Å and 2 Rh at 2.38 Å", "P2": "2 Rh at 2.31 and 2.42 Å and 7 Mn at 2.34 to 2.72 Å"}, "shortest_distances_of_other_pairs_Å": {"Rh–Rh": 3.66}, "lowest_mixture_of_other_formulas": [{"formula": "Mn2P", "space_group": "Pnma", "share_of_atoms": 0.5, "formation_energy_eV_per_atom": -0.553, "structure_is_by_analogy": true}, {"formula": "MnRhP", "space_group": "Pnma", "share_of_atoms": 0.5, "formation_energy_eV_per_atom": -0.752, "structure_is_by_analogy": true}], "energy_above_that_mixture_meV_per_atom": 7}, "structure": {"cell": {"a": 3.66, "b": 7.098, "c": 6.189}, "sites": [["Mn", "2a", 0, 0.0828, 0], ["Mn", "2a", 0, 0.3176, 0.3882], ["Mn", "2b", 0.5, 0.423, 0.06], ["Rh", "2b", 0.5, 0.1794, 0.6756], ["P", "2a", 0, 0.3771, 0.7726], ["P", "2b", 0.5, 0.1314, 0.2877]], "relaxed_in": "r²SCAN", "before_relaxation": {"source": "a calculated one, made by putting other elements into a structure from the Materials Project or the Crystallography Open Database and relaxing it with the learned potential PET-OMat", "space_group": "Pmc2_1", "cell": {"a": 3.639, "b": 6.893, "c": 5.966}, "sites": [["Mn", "2a", 0, 0.0801, 0], ["Mn", "2a", 0, 0.3137, 0.3744], ["Mn", "2b", 0.5, 0.4284, 0.0549], ["Rh", "2b", 0.5, 0.1805, 0.6808], ["P", "2a", 0, 0.3875, 0.7514], ["P", "2b", 0.5, 0.1434, 0.2852]]}}, "notes_on_the_results": {"notes": ["Through its 5 P, Mn1 shares edges with 8 Mn and 4 Rh, and corners with 14 Mn (Mn–P–Mn 114 to 145°) and 2 Rh. Through its 4 P, Mn2 shares edges with 6 Mn and 2 Rh, and corners with 12 Mn (Mn–P–Mn 103 to 145°) and 4 Rh. Through its 5 P, Mn3 shares edges with 10 Mn and 2 Rh, and corners with 10 Mn (Mn–P–Mn 135 to 140°) and 6 Rh. Through its 4 P, Rh shares edges with 8 Mn, and corners with 12 Mn and 4 Rh (Rh–P–Rh 100 to 116°).", "The formation energy is relative to antiferromagnetic δ-Mn (lower in r²SCAN than its usual form), fcc Rh and black P (measured enthalpies usually start from red P or else from white P, which lies higher).", "The Mn₂P in the mixture lies 18 meV per atom below a measured form, which is in space group P-62m (COD 1539073)."]}, "run_times": {"relaxation_and_ground_state": ["The learned potential PET-OMat, first guess at the structure, which DFT may not use (12 atoms): 13 s on 4 vCPUs (AMD EPYC).", "r²SCAN single point, 25 runs (spin-polarised): from 22 s (12 atoms, 60 k-points) to 4.2 min (24 atoms, 160 k-points, light settings) on 4 vCPUs, summing to 40 min.", "r²SCAN single point, 34 runs (spin-polarised): from 8 s (12 atoms, 280 k-points, light settings) to 1.7 min (24 atoms, 160 k-points, light settings) on 16 vCPUs, summing to 15 min.", "r²SCAN single point, 6 runs (spin-polarised): from 4 s (12 atoms, 540 k-points) to 4 s (24 atoms, 160 k-points, light settings) on one H100 GPU, summing to 23 s.", "r²SCAN relaxation, 3 runs (spin-polarised): from 35 s (12 atoms, 270 k-points, 8 steps) to 74 s (12 atoms, 240 k-points, 8 steps) on 16 vCPUs, summing to 2.7 min.", "r²SCAN relaxation, 4 runs (12 atoms, spin-polarised): from 72 s (270 k-points, 7 steps) to 4.0 min (270 k-points, 8 steps) on 4 vCPUs (Intel Xeon), summing to 10 min.", "r²SCAN relaxation, 2 runs (spin-polarised): 6 s (12 atoms, 224 k-points, 9 steps) and 7 s (24 atoms, 140 k-points, 8 steps) on one H100 GPU.", "r²SCAN single point with band energies (12 atoms, 540 k-points, bands at 254 k-points, spin-polarised): 54 s on 16 vCPUs (AMD EPYC).", "Together these used 8.2 vCPU-hours and 36 s of an H100."]}}